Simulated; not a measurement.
{"formula": "IrAsP", "space_group": "P2_1/c", "property": "band gap", "method": {"name": "HSE06, without phonons or spin–orbit coupling, but for the values that name the coupling", "program": "dft", "known_error": "In our tests on nine compounds of Pd, Pt or Ir without moments, none an oxide, fluoride or chloride, HSE06 missed the measured gap by 0.3 eV on average, either way."}, "notes": ["In our tests on eight semiconductors of Ru or Ir, HSE06's gaps were 0.3 eV wider than measured on average, and r²SCAN's were the nearer in six.", "HSE06's band edges were sought on its k-mesh, at points where the ground state's bands lie at or near their edges, and where its own levels pointed to a narrower gap. So a place that symmetry doesn't fix is usually taken from those bands, and is only rough.", "The change that spin–orbit coupling makes to the gap is from HSE06 made self-consistent with it.", "Coordinates of k are in the reciprocal axes of the conventional cell."], "values": {"band_gap_eV": 1.32, "gap_type": "indirect", "valence_top_at": "zone-boundary point k = (0.5, 0.5, −0.5)", "conduction_bottom_at": "Γ", "least_direct_gap_eV": 1.76, "least_direct_gap_at": "near k = (0.43, 0.49, −0.55)", "band_gap_with_spin_orbit_eV": 1.3, "least_direct_gap_with_spin_orbit_eV": 1.73}, "structure": {"cell": {"a": 5.946, "b": 5.946, "c": 6.011, "beta": 111.64}, "sites": [["Ir", "4e", 0.2178, 0.0091, 0.2059], ["As", "4e", 0.3425, 0.6208, 0.1338], ["P", "4e", 0.1586, 0.1286, 0.8184]], "relaxed_in": "r²SCAN", "starting_structure": "a calculated one, made by putting other elements into a structure from the Materials Project or the Crystallography Open Database and relaxing it with the learned potential PET-OMat"}, "ground_state": {"method": "r²SCAN", "program": "dft", "energy_above_hull_meV_per_atom": 0, "band_gap_eV": 0.93, "band_gap_with_spin_orbit_eV": 0.91, "magnetic_order": "none"}, "run_times": {"this_property": ["HSE06 single point with band energies, 2 runs (12 atoms): 19 s (3×3×3 k-mesh, bands at 2 k-points) and 37 s (80 k-points, bands at 7 k-points) on 16 vCPUs (AMD EPYC).", "HSE06+SOC single point with band energies (12 atoms, 3×3×3 k-mesh, bands at 2 k-points): 4.1 min on 16 vCPUs (AMD EPYC).", "Together these used 81 vCPU-minutes."]}}